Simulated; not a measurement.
{"formula": "Pb2NbO2(SeO3)2Cl", "space_group": "P2_1", "property": "point defect", "of": {"defect": "O on Cl's site"}, "method": {"name": "HSE06 supercell at one k-point, with the atoms held where r²SCAN left them after a search in PBEsol, and corrected for its size", "program": "VASP 6.6.1, with our DFT code for the band gap and the permittivities, and pydefect 0.10.1 for the correction", "known_error": "This sort of defect wasn't checked systematically, but donors' levels deeper than 0.1 eV were 0.3 eV from measured ones on average, and anion vacancies' 0.5 eV; it binds localised holes less deeply than our study in r²SCAN, by up to 2 eV in the widest gaps."}, "notes": ["Charges from +3 to −1 were calculated, in a supercell of 56 atoms whose images lie 10.2 Å apart. There, at one mean-value k-point, away from Γ, VASP relaxed 16 defect structures with PBEsol, and then, with r²SCAN, the best at each charge that the defect held. A relaxation stops, often at its first step in the second functional, once it is predicted to gain under 4 meV more in the first or 8 meV in the second, and that gain is counted. One that runs out of steps may have up to 50 meV left. The size correction (after Kumagai and Oba) uses a static permittivity of 13 to 29 by axis.", "VASP then ran HSE06 on four of the defect's structures and on the perfect cell, with the atoms held. Those are the states that were stable in r²SCAN or might become so, and the hybrid hasn't tested any other charge. The valence-band top is the perfect cell's highest level, moved by r²SCAN's step from its k-point to the true top, and the gap of 3.6 eV is HSE06's by our DFT code. These values leave out spin–orbit coupling, which hardly changes the ground state's gap.", "Only the nearest neighbours are listed, so longer bonds may be left out.", "The remaining notes are on the crystal's structure and ground state.", "The gap in r²SCAN is typically 20 to 30% too narrow, by our tests."], "caution": "Some of these results are doubtful; see the notes after them.", "structure": {"cell": {"a": 8.656, "b": 5.429, "c": 10.803, "beta": 112.31}, "sites": [["Pb", "2a", 0.1837, 0, 0.202], ["Pb", "2a", 0.3122, 0.4523, 0.5213], ["Nb", "2a", 0.342, 0.4465, 0.9302], ["Se", "2a", 0.1142, 0.9479, 0.7932], ["Se", "2a", 0.483, 0.4443, 0.2715], ["Cl", "2a", 0.1421, 0.9306, 0.4523], ["O", "2a", 0.0918, 0.3998, 0.2654], ["O", "2a", 0.1262, 0.2184, 0.8807], ["O", "2a", 0.1759, 0.7344, 0.923], ["O", "2a", 0.3185, 0.3815, 0.1267], ["O", "2a", 0.3289, 0.505, 0.7648], ["O", "2a", 0.421, 0.6967, 0.3339], ["O", "2a", 0.4383, 0.2198, 0.3672], ["O", "2a", 0.4695, 0.1415, 0.9637]], "relaxed_in": "r²SCAN", "starting_structure": "a measured one from the Crystallography Open Database"}, "values": {"host_band_gap_eV": 3.59, "stable_charges": [1, 0, -1], "transition_levels": [{"charges": "+1/0", "above_valence_band_eV": 0.88, "below_conduction_band_eV": 2.72}, {"charges": "0/-1", "above_valence_band_eV": 1.18, "below_conduction_band_eV": 2.42}]}, "ground_state": {"method": "r²SCAN", "program": "our DFT code", "energy_above_hull_meV_per_atom": 0, "magnetic_order": "none"}, "notes_on_the_results": {"notes": ["As the Fermi level rises through the gap, the defect's charge goes from +1 to 0, then −1. (+1/0) lies 0.88 eV above the valence-band top and 2.72 eV below the conduction-band bottom. (0/−1) lies 1.18 eV above the valence-band top and 2.42 eV below the conduction-band bottom.", "Counting from the valence-band top, the study from r²SCAN's energies, in the same gap, has (+1/0) unsettled at 0.69 eV; (0/−1) at 1.42 eV. That study's energy at a charge of 0 isn't plain r²SCAN's, whose self-interaction tends to spread a carrier. The trapped hole's energy is taken from its orbital, as calculated in the same structure without that carrier.", "At a charge of −1, it has 3 Pb at 2.24 to 2.43 Å, 4 O at 2.88 to 3.39 Å and 1 Se at 3.17 Å, where Cl had 3 Pb at 2.89 to 3.15 Å, 4 O at 3.18 to 3.45 Å and 1 Se at 3.48 Å, and lies 0.7 Å off the site. At a charge of 0, with one unpaired electron and 92% of the atoms' spin on one O, it has 3 Pb at 2.35 to 2.99 Å, 4 O at 2.71 to 3.30 Å and 1 Se at 3.15 Å, where Cl had 3 Pb at 2.89 to 3.15 Å, 4 O at 3.18 to 3.45 Å and 1 Se at 3.48 Å, and lies 0.8 Å off the site. At a charge of +1, it has 2 Pb at 2.03 to 2.34 Å, 3 O at 2.93 to 3.45 Å and 1 Se at 3.14 Å, where Cl had 3 Pb at 2.89 to 3.15 Å, 4 O at 3.18 to 3.45 Å and 1 Se at 3.48 Å (of which 1 Pb is now 3.77 Å away and 1 O is now 3.70 Å away), and lies 1.1 Å off the site.", "With self-interaction taken out, the study in r²SCAN traps a hole 1.42 eV from the valence-band top, at a charge of 0. Methods can differ by half an eV or more on such a carrier, even on one structure.", "At a charge of +3 at least one starting structure didn't settle, or rearranged the whole cell, and is left out.", "In the study in r²SCAN, the last hole at a charge of +1 is bound hardly more deeply, if at all, than one that traps itself in the perfect crystal, which gains 0.62 eV with its self-interaction avoided. So it may belong or pass to the host, and that charge may not be stable. In such a compound of Nb and Pb, HSE06's gap may be too wide as well as too narrow, and the levels' depths err with it."]}, "run_times": {"this_property": ["Our DFT code, r²SCAN single point (28 atoms, 24 k-points): 23 s on 4 vCPUs (AMD EPYC).", "Our DFT code, r²SCAN single point (28 atoms, 96 k-points): 22 s on 16 vCPUs (AMD EPYC).", "Our DFT code, HSE06 single point with band energies (28 atoms, 30 k-points, bands at 2 k-points): 3.6 min on 32 vCPUs (Intel Xeon).", "Our DFT code, r²SCAN single point with band energies (28 atoms, 50 k-points, bands at 4 k-points): 15 s on 16 vCPUs (AMD EPYC).", "Our DFT code, r²SCAN DFPT Γ-point phonons, permittivity and Born charges with their ground state (28 atoms, 36 k-points, further k-points of its own for the field's response): 2.9 min on 16 vCPUs (AMD EPYC).", "pydefect, finite-size charge corrections, 27 runs: 2 to 4 s each on 4 vCPUs (AMD EPYC), summing to 72 s.", "Its runs, timed or not, include those on the perfect crystal, and the semilocal search for the defect's structures."]}}